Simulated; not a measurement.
{"formula": "Sc4AsSe2S", "space_group": "P2/m", "property": "plasma frequency and Fermi velocity", "method": {"name": "r²SCAN", "program": "The DFT code and BoltzTraP2 26.3.1", "known_error": "In our tests on 28 metals, its plasma frequencies missed the measured ones by 13% in the median and were mostly too high, most of all in the magnets Fe and FeSn, at 1.7 and 2.6 times the measured."}, "notes": ["BoltzTraP2 interpolated the bands from 7514 irreducible k-points. The sums over the Fermi surface are at 300 K, without spin–orbit coupling. The plasma frequency is Drude's, unscreened. All electrons are taken to have one mean free path λ, which isn't calculated. Correlations that make electrons heavier are left out."], "values": {"plasma_frequency_eV": 3.96, "rms_fermi_velocity_1e5_m_per_s": 5.02, "resistivity_times_mean_free_path_1e-16_ohm_m2": 16.7, "lowest_plasma_frequency_eV": 3.31, "highest_plasma_frequency_eV": 4.27, "resistivity_times_mean_free_path_along_best_axis_1e-16_ohm_m2": 14.5, "resistivity_times_mean_free_path_along_worst_axis_1e-16_ohm_m2": 23.0}, "structure": {"cell": {"a": 6.593, "b": 3.812, "c": 6.668, "beta": 109.31}, "sites": [["Sc", "2m", 0.263, 0, 0.7734], ["Sc", "2n", 0.2481, 0.5, 0.2316], ["As", "1a", 0, 0, 0], ["Se", "1f", 0, 0.5, 0.5], ["Se", "1g", 0.5, 0, 0.5], ["S", "1e", 0.5, 0.5, 0]], "relaxed_in": "r²SCAN", "starting_structure": "a calculated one from the Alexandria database"}, "ground_state": {"method": "r²SCAN", "program": "dft", "energy_above_hull_meV_per_atom": 28, "magnetic_order": "none"}, "notes_on_the_results": {"notes": ["The plasma frequency is 4.27 eV along b, 4.23 at 6° from a and 3.31 at 6° from the normal to the ab plane, with a root mean square of 3.96. On their own k-mesh, these sums have 0.47 states per eV and atom at the Fermi level.", "The resistivity times λ is 14.5 × 10⁻¹⁶ Ω m² along b, 14.9 at 7° from a and 23.0 at 7° from the normal to the ab plane, with a harmonic mean of 16.7."]}, "run_times": {"this_property": ["r²SCAN single point with band energies, 13 runs (8 atoms, 250 k-points): from 9 s (bands at 134 k-points) to 36 s (bands at 1,879 k-points) on 16 vCPUs (AMD EPYC), summing to 4.3 min.", "BoltzTraP2, band interpolation and Boltzmann transport, 4 runs (8 atoms, 6 bands): from 4 s (134 irreducible k-points) to 37 s (2,610 irreducible k-points) on 4 vCPUs (AMD EPYC), summing to 50 s.", "BoltzTraP2, band interpolation and Boltzmann transport (8 atoms, 6 bands, 7,514 irreducible k-points): 2.7 min on 32 vCPUs (AMD EPYC).", "Together these used 2.7 vCPU-hours."]}}